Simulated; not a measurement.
{"formula": "Nb2NiIr5", "space_group": "Amm2", "property": "orbital make-up of the electronic states", "method": {"name": "r²SCAN, with Löwdin's projections of the states", "program": "our DFT code", "known_error": "In our tests on 61 crystals, our DFT code and VASP agreed within 0.05 eV on a centre and 1 point on a share nine times in ten, but another choice of orbitals often changes a share by 10 to 60% of itself, and typically moves a centre by 0.1 eV, or by 0.3 for an early metal's d and 0.7 for a metal's p."}, "notes": ["Our DFT code projects the states on free atoms' orbitals, made orthogonal by Löwdin's method, and our own script averages over energy, so counts and shares are approximate.", "A shell's centre is the mean energy of the middle 80% of its filled states, over all its element's atoms, and its marks are the means around their 10% and 90% points. Its count includes its share of the bonds, so a formally empty shell has one too.", "Energies are from the Fermi level, and states are counted down to −12 eV, or −17 for Nb 4d. A shell may have gaps between its marks, so its centre is a mean and needn't be a level. Weight in a distant band can pull a mark far out, and the centre too.", "Densities of states are of both spins, and are converged to about 5%, except beside narrow peaks and in dips. Those at the Fermi level are averaged over about 0.1 eV, so beside a steep edge they take in its tail.", "The rest of the states lies in shells that aren't named, such as most elements' outer s, or in no orbital, as between the atoms. Most metals' empty p shells aren't projected on, so their neighbours' counts and shares take in part of that weight.", "These states are calculated without spin–orbit coupling, which would split Ir 5d."], "values": {"filled_shells": {"Nb 4d": {"electrons_per_atom": 4.2, "centre_eV": -3.44, "lower_mark_eV": -6.4, "upper_mark_eV": -1.0}, "Ni 3d": {"electrons_per_atom": 8.8, "centre_eV": -2.1, "lower_mark_eV": -4.0, "upper_mark_eV": -0.9}, "Ir 5d": {"electrons_per_atom": 7.9, "centre_eV": -3.62, "lower_mark_eV": -6.2, "upper_mark_eV": -1.1}}, "states_at_the_fermi_level_per_eV_per_atom": 0.51, "mean_states_per_eV_per_atom_in_ranges_from_the_fermi_level": {"−1.5 to 0 eV": 0.9, "−0.3 to 0 eV": 0.53, "0 to 0.3 eV": 0.51, "0 to 1.5 eV": 0.61}, "shares_at_the_fermi_level_percent": {"Ir 5d": 60, "Ni 3d": 21, "Nb 4d": 10, "the rest": 9}, "states_at_the_fermi_level_per_eV_per_atom_of_its_element": {"Nb 4d": 0.2, "Ni 3d": 0.86, "Ir 5d": 0.49}}, "structure": {"cell": {"a": 4.409, "b": 5.527, "c": 9.497}, "sites": [["Nb", "2a", 0, 0, 0], ["Nb", "2b", 0.5, 0, 0.3322], ["Ni", "2a", 0, 0, 0.5001], ["Ir", "2b", 0.5, 0, 0.8274], ["Ir", "4d", 0, 0.2452, 0.7469], ["Ir", "4e", 0.5, 0.2406, 0.5797]], "relaxed_in": "r²SCAN", "starting_structure": "a calculated one from the Open Quantum Materials Database"}, "ground_state": {"method": "r²SCAN", "program": "our DFT code", "energy_above_hull_meV_per_atom": 25, "magnetic_order": "none"}, "notes_on_the_results": {"notes": ["Within 1.5 eV of the Fermi level the density of states, per eV and atom and averaged over about 0.1 eV, is highest (1.49) at −1.15 eV. Within 1.5 eV of the Fermi level it is lowest (0.46) at +0.65 eV."]}, "run_times": {"this_property": ["Our DFT code, r²SCAN single point with density of states (8 atoms, 8×8×8 k-mesh, 2,940-point k-mesh for the density of states): 52 s on 16 vCPUs (AMD EPYC)."]}}